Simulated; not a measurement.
{"material": "amorphous SiO₂/largely crystalline HfO₂ with an oxide layer of 75% Sr and 25% In", "family": "dipole layers between amorphous silica and largely crystalline hafnia", "design": {"dopant": "Sr", "codopant": "In", "share": 25}, "added_cations_1e14_per_cm2": {"In": 1.81, "Sr": 5.44}, "method": "Learned potentials made this structure. NEP89 quenched the two films, and PET-MAD relaxed them, and then, with every mass set to 25 u, melted the middle of the stack at 5000 K, held it at 3200 K for 4.5 ps, cooled it to 1400 K in 9 ps and then to 100 K, and relaxed it. r²SCAN at 500 eV (PAW, Γ point, dipole correction) then relaxed it for up to 12 steps, towards 0.12 eV/Å. Atoms tagged 0 stayed where the potentials put them, and those tagged 2 moved as one body. The undoped stacks' and crystalline oxides' values were calculated beforehand in the DFT code, with the same PAW files. A threshold shift is the vacuum step of a blank, which is the same stack with a layer of HfO₂, less this stack's.", "check_against_measurements": "This method missed its check: for six elements, differences between mean shifts were 0.32 V off, where 0.25 was allowed and predicting no change gives 0.44. That supports a large change's direction, and not its size. The other quantities are unchecked. No measured shift was compared for In. Measured with Sr alone, in other stacks: the most negative of five caps of unknown dose (Kirsch et al., Applied Physics Letters, 2008), whose shifts were 0.25 to 0.6 V in size (Sivasubramani et al., VLSI Symposium 2007).", "limits": "There is no silicon channel, gate metal or fixed charge, and the layer was put at the interface by hand. The potentials have no explicit long-range electrostatics. PET-MAD's energies favour large dipoles more than r²SCAN's do, so it probably exaggerates differences between layers. The slab's free faces can set its gap. The melt's height is fixed by an assumed volume for each oxide, which the added thickness mostly repeats.", "note": "This is one small glass. Its step scatters from glass to glass by 0.6 to 1.2 V, depending on the layer, so only the mean of many is a prediction. A state's shares are as the DFT code divides it among the atoms, and another division would give other shares.", "zero_of_the_shifts": "The blank only adds HfO₂ to HfO₂, which should shift nothing, yet its vacuum step lies 0.26 ± 0.05 V from that of the stack with no layer, for an unknown cause. So the zero of these shifts is unsure by about that much, and those from the blank were mostly more negative than the measured ones.", "threshold_shift_of_all_cells_V": {"mean": -1.067, "standard_error": 0.08, "cells": 127, "mean_from_the_stack_with_no_layer": -0.805}, "r2SCAN": {"vacuum_step_hafnia_less_silica_eV": 0.377, "slab_gap_eV": 3.079, "highest_filled_state_shares": {"O": 0.95, "Si": 0.0, "Hf": 0.05, "Sr": 0.0, "In": 0.0}, "lowest_empty_state_shares": {"O": 0.57, "Si": 0.04, "Hf": 0.06, "Sr": 0.08, "In": 0.24}, "threshold_shift_V": -1.352, "largest_force_left_eV_per_angstrom": 0.246, "dopants": {"In": {"effective_coordination_number": 4.3, "oxygen_bond_angstrom": 2.11, "share_of_its_oxygens_on_Si": 0.11, "share_of_its_oxygens_on_Hf": 0.78}, "Sr": {"effective_coordination_number": 4.98, "oxygen_bond_angstrom": 2.481, "share_of_its_oxygens_on_Si": 0.33, "share_of_its_oxygens_on_Hf": 0.67}}, "Si_O_Si_bridges": 44, "oxygens_on_one_Si": 8, "O_O_bonds": 0}, "structure_from_the_learned_potentials": {"cell_angstrom": [10.5, 10.5, 29.0], "elements": "O O O O O O Si O Si Si Si O O O O O Si Si Si O O O O O O Si Si Si O O O Si O O O O Si O O O O Si O O O O Si Si O O Si Si O O Si O O O O O Si Si Si Si O O O Si O O O Si O O Hf O O Hf O Hf O O O Hf O Hf O O O O Hf O Hf Hf Hf Hf O O O O O O Hf O O O Hf O Hf O O O O Hf O O Hf Hf O O O Hf O O Hf O Hf O O O Hf Hf O O O Hf Hf O O O O Hf O O Sr O In Sr O Sr O O O Sr O Sr O Sr O O In", "tags": "10111001101101000101001001100010000101111001000010001111001111100101010121112212222122111221211121121122211112112222121221122112211122122111222111111111111111111", "positions_angstrom": [[7.891, 2.748, 9.731], [5.072, 6.774, 6.504], [4.378, 6.939, 10.014], [7.732, 2.127, 12.234], [0.566, 8.852, 12.505], [7.881, 7.636, 6.167], [1.552, 8.604, 6.51], [6.971, 6.494, 10.388], [3.185, 5.84, 9.678], [4.148, 9.952, 6.342], [8.201, 0.598, 11.873], [5.739, 9.008, 10.585], [2.979, 3.093, 6.412], [1.563, 2.813, 14.091], [3.766, 5.393, 8.234], [9.77, 1.144, 8.599], [4.413, 2.364, 6.643], [6.128, 0.123, 13.826], [8.202, 1.289, 9.003], [3.258, 4.526, 10.632], [1.189, 4.68, 7.993], [5.832, 3.13, 6.335], [1.769, 0.764, 12.342], [2.469, 7.542, 7.374], [9.342, 5.638, 5.446], [10.155, 7.495, 12.914], [2.567, 1.759, 13.36], [9.357, 4.074, 5.893], [6.7, 7.83, 8.359], [0.802, 9.751, 7.373], [1.591, 6.322, 9.716], [0.252, 5.694, 8.854], [4.373, 0.968, 5.795], [9.897, 6.681, 7.854], [2.63, 5.498, 5.911], [9.447, 7.888, 14.296], [3.447, 0.871, 8.796], [3.65, 2.7, 12.568], [0.725, 10.006, 10.079], [5.692, 3.459, 11.068], [8.997, 7.17, 11.789], [7.42, 2.819, 6.615], [1.883, 1.278, 8.613], [4.552, 5.162, 12.791], [0.444, 3.66, 5.805], [4.423, 2.023, 8.231], [1.805, 4.212, 6.537], [0.62, 0.262, 8.612], [7.602, 10.248, 13.144], [3.784, 10.035, 7.935], [9.432, 7.019, 6.314], [6.34, 7.835, 6.781], [3.212, 0.942, 14.599], [9.611, 5.354, 9.952], [5.892, 7.59, 9.814], [3.432, 8.96, 11.957], [8.34, 2.939, 5.207], [7.462, 1.465, 7.548], [5.25, 0.35, 12.485], [3.901, 0.513, 10.298], [4.305, 3.991, 11.76], [8.405, 5.976, 10.887], [4.518, 9.888, 11.331], [3.541, 6.37, 6.959], [8.438, 3.956, 7.291], [7.875, 0.278, 10.272], [2.795, 9.296, 5.637], [7.277, 3.253, 11.141], [5.598, 9.187, 6.217], [9.803, 0.565, 12.034], [0.24, 7.899, 5.77], [0.686, 10.252, 11.677], [7.758, 2.976, 21.775], [5.312, 3.416, 17.093], [4.457, 6.55, 19.504], [6.393, 5.577, 15.354], [7.757, 9.978, 21.776], [3.919, 1.223, 22.272], [10.322, 2.871, 18.781], [1.254, 6.472, 23.367], [7.802, 1.225, 23.732], [10.286, 6.474, 21.973], [10.285, 2.974, 21.975], [8.27, 2.924, 19.445], [2.549, 4.722, 23.743], [1.254, 2.972, 23.368], [1.372, 10.022, 19.014], [0.761, 1.048, 16.533], [6.329, 2.254, 19.113], [7.801, 4.724, 23.73], [6.509, 2.971, 23.362], [3.984, 8.401, 20.177], [9.171, 4.723, 22.26], [4.235, 2.856, 18.822], [6.322, 5.201, 17.246], [7.79, 9.69, 19.442], [0.108, 1.222, 23.788], [3.838, 4.636, 20.011], [3.689, 9.008, 17.511], [5.362, 1.221, 23.793], [2.83, 8.667, 15.195], [4.259, 0.985, 17.516], [1.255, 9.971, 23.368], [0.107, 4.724, 23.789], [2.508, 6.476, 21.786], [4.634, 6.438, 17.536], [2.766, 7.189, 16.723], [8.86, 4.686, 20.237], [4.068, 10.13, 15.868], [10.284, 9.972, 21.977], [0.65, 6.252, 12.974], [3.795, 1.314, 20.075], [5.032, 9.972, 21.98], [6.508, 6.471, 23.361], [2.549, 1.226, 23.744], [5.361, 8.221, 23.793], [6.527, 1.48, 17.186], [9.172, 1.223, 22.26], [2.547, 3.354, 17.88], [2.506, 2.977, 21.785], [7.759, 6.476, 21.775], [8.015, 6.512, 19.625], [2.28, 6.902, 18.768], [2.549, 8.225, 23.742], [3.921, 8.222, 22.27], [9.22, 8.211, 20.142], [0.422, 8.102, 18.718], [5.361, 4.722, 23.793], [7.801, 8.224, 23.73], [5.577, 9.337, 14.7], [3.353, 10.048, 19.22], [10.296, 0.922, 18.251], [0.107, 8.221, 23.79], [5.032, 2.972, 21.98], [7.936, 4.036, 17.729], [6.508, 9.971, 23.362], [9.172, 8.222, 22.26], [10.118, 6.24, 18.806], [6.609, 10.134, 17.858], [6.674, 8.068, 19.674], [5.033, 6.471, 21.978], [3.919, 4.722, 22.272], [2.506, 9.978, 21.786], [6.243, 5.507, 19.372], [2.998, 7.044, 13.197], [2.821, 5.728, 15.461], [9.5, 5.295, 17.111], [7.343, 7.775, 15.366], [0.777, 7.831, 16.814], [10.187, 4.142, 13.33], [8.914, 1.013, 20.064], [10.366, 4.282, 15.673], [6.106, 1.229, 15.05], [1.279, 4.587, 19.824], [9.421, 9.527, 18.085], [0.529, 9.568, 15.162], [8.058, 4.59, 11.724], [4.465, 4.064, 14.867], [8.465, 1.515, 17.509], [7.896, 6.668, 17.464], [1.37, 3.002, 16.247]]}, "structure_after_r2SCAN": {"cell_angstrom": [10.5, 10.5, 29.0], "elements": "O O O O O O Si O Si Si Si O O O O O Si Si Si O O O O O O Si Si Si O O O Si O O O O Si O O O O Si O O O O Si Si O O Si Si O O Si O O O O O Si Si Si Si O O O Si O O O Si O O Hf O O Hf O Hf O O O Hf O Hf O O O O Hf O Hf Hf Hf Hf O O O O O O Hf O O O Hf O Hf O O O O Hf O O Hf Hf O O O Hf O O Hf O Hf O O O Hf Hf O O O Hf Hf O O O O Hf O O Sr O In Sr O Sr O O O Sr O Sr O Sr O O In", "tags": "10111001101101000101001001100010000101111001000010001111001111100101010121112212222122111221211121121122211112112222121221122112211122122111222111111111111111111", "positions_angstrom": [[7.899, 2.727, 9.73], [5.072, 6.774, 6.504], [4.367, 6.935, 9.996], [7.69, 2.01, 12.194], [0.434, 8.765, 12.484], [7.881, 7.636, 6.167], [1.552, 8.604, 6.51], [6.939, 6.407, 10.342], [3.174, 5.838, 9.675], [4.148, 9.952, 6.342], [8.203, 0.505, 11.794], [5.756, 8.965, 10.557], [2.979, 3.093, 6.412], [1.593, 2.624, 14.097], [3.766, 5.393, 8.234], [9.77, 1.144, 8.599], [4.413, 2.364, 6.643], [6.201, -0.048, 13.698], [8.202, 1.289, 9.003], [3.248, 4.527, 10.609], [1.189, 4.68, 7.993], [5.832, 3.13, 6.335], [1.77, 0.611, 12.334], [2.469, 7.542, 7.374], [9.342, 5.638, 5.446], [10.156, 7.307, 12.827], [2.59, 1.648, 13.297], [9.357, 4.074, 5.893], [6.7, 7.83, 8.359], [0.802, 9.751, 7.373], [1.583, 6.332, 9.693], [0.252, 5.694, 8.854], [4.373, 0.968, 5.795], [9.897, 6.681, 7.854], [2.63, 5.498, 5.911], [9.498, 7.482, 14.291], [3.447, 0.871, 8.796], [3.563, 2.612, 12.397], [0.727, 9.946, 10.044], [5.666, 3.384, 11.004], [8.935, 7.092, 11.749], [7.42, 2.819, 6.615], [1.883, 1.278, 8.613], [4.566, 5.032, 12.79], [0.444, 3.66, 5.805], [4.423, 2.023, 8.231], [1.805, 4.212, 6.537], [0.62, 0.262, 8.612], [7.654, 10.032, 12.986], [3.784, 10.035, 7.935], [9.432, 7.019, 6.314], [6.34, 7.835, 6.781], [3.464, 0.901, 14.424], [9.598, 5.304, 9.915], [5.892, 7.548, 9.803], [3.45, 8.906, 11.925], [8.34, 2.939, 5.207], [7.462, 1.465, 7.548], [5.335, 0.302, 12.377], [3.898, 0.476, 10.279], [4.284, 3.916, 11.72], [8.372, 5.883, 10.854], [4.526, 9.84, 11.293], [3.541, 6.37, 6.959], [8.438, 3.956, 7.291], [7.859, 0.218, 10.195], [2.795, 9.296, 5.637], [7.242, 3.176, 11.144], [5.598, 9.187, 6.217], [9.806, 0.552, 11.934], [0.24, 7.899, 5.77], [0.659, 10.162, 11.655], [8.066, 2.672, 21.543], [5.63, 3.128, 16.899], [4.917, 6.286, 19.305], [6.617, 5.201, 15.092], [8.065, 9.673, 21.544], [4.227, 0.918, 22.041], [10.722, 2.556, 18.463], [1.562, 6.167, 23.136], [8.109, 0.92, 23.501], [10.594, 6.169, 21.742], [10.593, 2.669, 21.744], [8.599, 2.694, 19.118], [2.856, 4.418, 23.512], [1.562, 2.667, 23.136], [1.655, 9.73, 18.785], [1.011, 0.748, 16.378], [6.642, 2.076, 18.89], [8.109, 4.42, 23.499], [6.816, 2.667, 23.13], [4.299, 8.112, 19.943], [9.479, 4.418, 22.028], [4.503, 2.624, 18.624], [6.665, 4.89, 16.992], [8.026, 9.338, 19.314], [0.416, 0.918, 23.556], [4.155, 4.395, 19.776], [4.02, 8.732, 17.306], [5.669, 0.917, 23.562], [2.786, 8.571, 15.12], [4.474, 0.724, 17.342], [1.562, 9.667, 23.136], [0.415, 4.419, 23.558], [2.815, 6.171, 21.555], [4.907, 6.128, 17.329], [2.98, 7.02, 16.608], [9.264, 4.367, 20.026], [4.09, 9.988, 15.7], [10.592, 9.667, 21.745], [0.691, 6.106, 12.737], [4.116, 1.029, 19.856], [5.34, 9.668, 21.749], [6.816, 6.166, 23.13], [2.856, 0.921, 23.513], [5.669, 7.916, 23.561], [6.77, 1.183, 17.03], [9.479, 0.918, 22.029], [2.867, 3.179, 17.605], [2.814, 2.672, 21.553], [8.066, 6.171, 21.543], [8.347, 6.12, 19.363], [2.453, 6.719, 18.594], [2.857, 7.92, 23.51], [4.228, 7.917, 22.039], [9.498, 7.903, 19.926], [0.654, 7.819, 18.594], [5.669, 4.417, 23.561], [8.108, 7.919, 23.498], [5.553, 9.163, 14.486], [3.657, 9.765, 19.03], [10.573, 0.56, 18.126], [0.415, 7.916, 23.558], [5.34, 2.667, 21.749], [8.416, 4.058, 17.558], [6.816, 9.666, 23.131], [9.48, 7.917, 22.028], [10.322, 5.983, 18.538], [6.838, 9.897, 17.825], [6.936, 7.682, 19.492], [5.34, 6.167, 21.747], [4.227, 4.417, 22.04], [2.814, 9.674, 21.554], [6.591, 5.144, 19.139], [3.015, 6.919, 13.11], [3.01, 5.681, 15.25], [9.797, 5.695, 16.539], [7.198, 7.464, 15.026], [0.873, 7.42, 16.627], [10.308, 3.927, 13.195], [9.217, 0.738, 19.807], [10.554, 4.211, 15.471], [6.354, 0.991, 14.931], [1.549, 4.399, 19.585], [9.67, 9.237, 17.854], [0.448, 9.288, 15.168], [8.036, 4.507, 11.697], [4.421, 3.838, 14.88], [8.718, 1.338, 17.273], [8.031, 6.613, 17.164], [1.271, 2.81, 16.346]]}, "run_times": ["melt and quench of 2 cells with the learned potential PET-MAD, 64 runs (161 atoms): 3,834 to 8,552 s each on 4 vCPUs (AMD EPYC).", "r²SCAN relaxation, 128 runs (161 atoms): 103 to 1,333 s each on 16 vCPUs (AMD EPYC, Intel Xeon).", "HSE06 single point, 4 runs (161 atoms): 414 to 574 s each on 16 vCPUs (AMD EPYC)."]}